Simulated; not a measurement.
{"material": "amorphous SiO₂/largely crystalline HfO₂ with an oxide layer of 75% Sr and 25% Lu", "family": "dipole layers between amorphous silica and largely crystalline hafnia", "design": {"dopant": "Sr", "codopant": "Lu", "share": 25}, "added_cations_1e14_per_cm2": {"Lu": 1.81, "Sr": 5.44}, "method": "Learned potentials made this structure. NEP89 quenched the two films, and PET-MAD relaxed them, and then, with every mass set to 25 u, melted the middle of the stack at 5000 K, held it at 3200 K for 4.5 ps, cooled it to 1400 K in 9 ps and then to 100 K, and relaxed it. r²SCAN at 500 eV (PAW, Γ point, dipole correction) then relaxed it for up to 12 steps, towards 0.12 eV/Å. Atoms tagged 0 stayed where the potentials put them, and those tagged 2 moved as one body. The undoped stacks' and crystalline oxides' values were calculated beforehand in the DFT code, with the same PAW files. A threshold shift is the vacuum step of a blank, which is the same stack with a layer of HfO₂, less this stack's.", "check_against_measurements": "This method missed its check: for six elements, differences between mean shifts were 0.32 V off, where 0.25 was allowed and predicting no change gives 0.44. That supports a large change's direction, and not its size. The other quantities are unchecked. No measured shift was compared for Lu. Measured with Sr alone, in other stacks: the most negative of five caps of unknown dose (Kirsch et al., Applied Physics Letters, 2008), whose shifts were 0.25 to 0.6 V in size (Sivasubramani et al., VLSI Symposium 2007).", "limits": "There is no silicon channel, gate metal or fixed charge, and the layer was put at the interface by hand. The potentials have no explicit long-range electrostatics. PET-MAD's energies favour large dipoles more than r²SCAN's do, so it probably exaggerates differences between layers. The slab's free faces can set its gap. The melt's height is fixed by an assumed volume for each oxide, which the added thickness mostly repeats.", "note": "This is one small glass. Its step scatters from glass to glass by 0.6 to 1.2 V, depending on the layer, so only the mean of many is a prediction. A state's shares are as the DFT code divides it among the atoms, and another division would give other shares.", "zero_of_the_shifts": "The blank only adds HfO₂ to HfO₂, which should shift nothing, yet its vacuum step lies 0.26 ± 0.05 V from that of the stack with no layer, for an unknown cause. So the zero of these shifts is unsure by about that much, and those from the blank were mostly more negative than the measured ones.", "threshold_shift_of_all_cells_V": {"mean": -1.041, "standard_error": 0.085, "cells": 128, "mean_from_the_stack_with_no_layer": -0.776}, "r2SCAN": {"vacuum_step_hafnia_less_silica_eV": 0.144, "slab_gap_eV": 3.539, "highest_filled_state_shares": {"O": 0.95, "Si": 0.0, "Hf": 0.02, "Lu": 0.0, "Sr": 0.03}, "lowest_empty_state_shares": {"O": 0.66, "Si": 0.29, "Hf": 0.0, "Lu": 0.0, "Sr": 0.04}, "threshold_shift_V": -1.703, "largest_force_left_eV_per_angstrom": 0.07, "dopants": {"Lu": {"effective_coordination_number": 5.29, "oxygen_bond_angstrom": 2.2, "share_of_its_oxygens_on_Si": 0.22, "share_of_its_oxygens_on_Hf": 0.78}, "Sr": {"effective_coordination_number": 4.94, "oxygen_bond_angstrom": 2.53, "share_of_its_oxygens_on_Si": 0.59, "share_of_its_oxygens_on_Hf": 0.45}}, "Si_O_Si_bridges": 44, "oxygens_on_one_Si": 8, "O_O_bonds": 0}, "structure_from_the_learned_potentials": {"cell_angstrom": [10.5, 10.5, 29.0], "elements": "O O Si O O O O Si Si O O Si O O O Si O O Si Si Si O O Si O O O Si O O Si Si O O O O O Si Si O O O Si Si O O Si O O Si O O O O O O O O O Si O Si Si O O O O Si Si O O Si O Hf O Hf O Hf Hf O O Hf Hf O O O O Hf O O O O O O O Hf O Hf O Hf O Hf O O Hf O O Hf O O O Hf O Hf O O O O O Hf O O O Hf O O O O Hf Hf O Hf Hf Hf O O O Hf O O O O O Hf O O Lu O Sr O Sr O Sr O Sr Sr O O O Sr Lu", "tags": "01110100010100111001001000001100110001001010111011101010000110101111011111221112112122221122211211111212211122222222111112111212122112122221122211111111111111111", "positions_angstrom": [[2.293, 9.936, 7.113], [7.651, 0.47, 9.992], [3.531, 6.225, 11.577], [0.789, 3.42, 12.096], [10.026, 10.475, 7.318], [7.713, 6.63, 14.133], [7.614, 9.796, 6.009], [3.198, 8.731, 6.518], [0.568, 2.601, 8.586], [4.073, 0.992, 13.126], [9.346, 1.275, 5.221], [4.357, 1.556, 11.626], [1.461, 1.271, 8.593], [9.196, 4.045, 5.352], [5.457, 2.743, 11.866], [5.235, 5.38, 9.208], [4.282, 6.53, 12.929], [6.15, 9.936, 8.165], [1.002, 10.329, 8.012], [6.676, 3.646, 11.345], [3.392, 6.002, 7.394], [3.493, 7.612, 7.671], [6.998, 4.915, 12.315], [0.441, 7.893, 5.718], [5.853, 1.203, 6.203], [0.282, 7.858, 7.36], [1.754, 5.787, 7.461], [6.083, 5.442, 6.66], [6.935, 4.164, 14.904], [5.035, 0.498, 10.543], [0.398, 6.431, 8.17], [9.341, 2.633, 6.142], [6.208, 4.327, 9.945], [2.996, 2.218, 11.054], [2.081, 8.043, 5.446], [0.166, 2.857, 7.044], [4.703, 9.292, 6.036], [2.002, 3.483, 10.988], [6.062, 10.117, 6.548], [10.09, 9.16, 5.137], [6.246, 1.008, 14.738], [6.029, 2.026, 8.664], [0.247, 4.64, 13.105], [9.2, 10.286, 5.913], [0.74, 9.572, 9.441], [1.357, 3.677, 9.502], [0.529, 9.946, 11.04], [9.614, 5.577, 7.574], [9.828, 0.587, 11.319], [5.036, 0.095, 14.183], [9.646, 2.32, 9.36], [6.267, 6.156, 8.103], [2.911, 4.763, 11.338], [4.55, 5.86, 6.193], [1.806, 10.247, 11.876], [10.116, 6.56, 5.206], [7.469, 5.895, 5.887], [5.995, 3.833, 6.664], [8.076, 2.392, 7.121], [6.163, 0.563, 9.357], [2.267, 7.272, 11.413], [9.087, 5.544, 5.998], [8.812, 1.513, 10.463], [3.85, 4.76, 8.364], [10.377, 8.477, 11.546], [0.098, 6.005, 12.246], [4.675, 6.427, 10.347], [0.643, 7.1, 11.221], [6.465, 2.39, 7.146], [8.003, 2.668, 11.34], [0.366, 6.54, 9.737], [7.719, 5.035, 13.84], [6.518, 4.618, 20.234], [8.117, 0.684, 19.726], [4.708, 0.532, 21.854], [8.2, 1.794, 23.433], [8.679, 10.112, 15.706], [1.214, 8.031, 19.772], [3.172, 3.502, 18.348], [6.446, 2.945, 23.862], [4.01, 10.2, 15.417], [6.381, 8.493, 18.585], [9.946, 4.38, 22.33], [0.429, 0.877, 17.794], [4.707, 5.782, 21.848], [9.953, 0.503, 23.807], [1.197, 0.537, 21.849], [4.702, 7.042, 23.43], [1.09, 3.786, 18.222], [1.206, 10.329, 15.079], [9.956, 8.195, 23.86], [8.203, 8.51, 22.046], [4.705, 8.509, 22.041], [6.468, 1.885, 20.052], [8.491, 4.357, 18.494], [4.701, 1.794, 23.433], [9.815, 1.878, 19.854], [4.594, 6.061, 19.732], [3.091, 7.382, 15.746], [6.527, 3.401, 18.664], [6.245, 8.733, 16.43], [1.198, 1.795, 23.432], [10.048, 2.711, 15.928], [1.197, 3.261, 22.04], [1.199, 7.045, 23.426], [2.675, 9.803, 20.226], [3.058, 3.957, 16.396], [9.898, 2.825, 17.855], [6.457, 0.504, 23.804], [4.7, 3.256, 22.038], [2.95, 5.752, 23.792], [9.953, 9.632, 22.333], [8.196, 5.788, 21.849], [2.949, 4.375, 22.328], [8.198, 3.26, 22.042], [1.192, 5.785, 21.846], [6.372, 9.862, 20.252], [3.334, 4.445, 20.12], [6.442, 7.109, 20.041], [0.078, 9.776, 16.475], [1.686, 8.845, 17.868], [2.95, 8.192, 23.858], [7.831, 1.901, 17.865], [4.669, 0.805, 19.7], [10.096, 6.828, 19.601], [6.451, 5.752, 23.806], [7.751, 7.043, 17.845], [6.45, 8.194, 23.863], [3.592, 8.799, 16.963], [6.456, 9.627, 22.336], [8.208, 0.537, 21.851], [1.074, 0.739, 19.732], [8.227, 6.089, 19.551], [6.449, 4.379, 22.332], [5.024, 4.797, 18.113], [9.948, 2.946, 23.86], [2.95, 0.503, 23.8], [8.202, 7.042, 23.434], [2.949, 2.944, 23.858], [2.789, 6.973, 19.862], [10.232, 9.688, 20.181], [1.202, 8.512, 22.036], [9.947, 5.753, 23.802], [2.953, 9.628, 22.333], [10.2, 7.824, 16.149], [7.98, 9.807, 18.3], [8.125, 7.88, 15.876], [4.619, 7.483, 18.13], [4.737, 5.5, 15.64], [1.226, 4.71, 14.328], [1.861, 2.279, 15.052], [4.958, 10.114, 18.129], [1.175, 5.851, 16.451], [9.196, 4.325, 13.56], [6.374, 7.565, 12.224], [8.45, 1.99, 14.342], [5.426, 9.299, 13.341], [2.811, 1.762, 19.473], [4.881, 2.243, 18.15], [2.633, 8.856, 13.61], [6.783, 0.291, 16.672]]}, "structure_after_r2SCAN": {"cell_angstrom": [10.5, 10.5, 29.0], "elements": "O O Si O O O O Si Si O O Si O O O Si O O Si Si Si O O Si O O O Si O O Si Si O O O O O Si Si O O O Si Si O O Si O O Si O O O O O O O O O Si O Si Si O O O O Si Si O O Si O Hf O Hf O Hf Hf O O Hf Hf O O O O Hf O O O O O O O Hf O Hf O Hf O Hf O O Hf O O Hf O O O Hf O Hf O O O O O Hf O O O Hf O O O O Hf Hf O Hf Hf Hf O O O Hf O O O O O Hf O O Lu O Sr O Sr O Sr O Sr Sr O O O Sr Lu", "tags": "01110100010100111001001000001100110001001010111011101010000110101111011111221112112122221122211211111212211122222222111112111212122112122221122211111111111111111", "positions_angstrom": [[2.293, 9.936, 7.113], [7.72, 0.429, 9.906], [3.628, 6.17, 11.54], [0.936, 3.35, 12.063], [10.026, 10.475, 7.318], [7.938, 6.431, 14.078], [7.614, 9.796, 6.009], [3.198, 8.731, 6.518], [0.568, 2.601, 8.586], [4.234, 0.962, 13.118], [9.346, 1.275, 5.221], [4.427, 1.514, 11.603], [1.461, 1.271, 8.593], [9.196, 4.045, 5.352], [5.478, 2.741, 11.81], [5.264, 5.354, 9.204], [4.416, 6.44, 12.87], [6.15, 9.936, 8.165], [1.002, 10.329, 8.012], [6.733, 3.592, 11.321], [3.392, 6.002, 7.394], [3.493, 7.612, 7.671], [7.132, 4.806, 12.31], [0.441, 7.893, 5.718], [5.853, 1.203, 6.203], [0.282, 7.858, 7.36], [1.754, 5.787, 7.461], [6.083, 5.442, 6.66], [7.189, 3.948, 14.876], [5.102, 0.46, 10.529], [0.398, 6.431, 8.17], [9.341, 2.633, 6.142], [6.269, 4.323, 9.931], [3.076, 2.154, 10.991], [2.081, 8.043, 5.446], [0.166, 2.857, 7.044], [4.703, 9.292, 6.036], [2.108, 3.435, 10.932], [6.062, 10.117, 6.548], [10.09, 9.16, 5.137], [6.644, 0.805, 14.437], [6.029, 2.026, 8.664], [0.422, 4.573, 13.076], [9.2, 10.286, 5.913], [0.74, 9.553, 9.42], [1.402, 3.661, 9.473], [0.61, 9.907, 11.032], [9.614, 5.577, 7.574], [9.877, 0.54, 11.32], [5.309, -0.003, 14.03], [9.664, 2.305, 9.357], [6.267, 6.156, 8.103], [3.036, 4.707, 11.252], [4.55, 5.86, 6.193], [1.922, 10.225, 11.794], [10.116, 6.56, 5.206], [7.469, 5.895, 5.887], [5.995, 3.833, 6.664], [8.076, 2.392, 7.121], [6.206, 0.557, 9.347], [2.355, 7.209, 11.378], [9.087, 5.544, 5.998], [8.858, 1.454, 10.443], [3.85, 4.76, 8.364], [10.483, 8.442, 11.56], [0.19, 5.933, 12.213], [4.728, 6.434, 10.298], [0.73, 7.056, 11.226], [6.465, 2.39, 7.146], [8.027, 2.578, 11.308], [0.379, 6.542, 9.733], [7.928, 4.83, 13.806], [7.088, 4.43, 19.958], [8.696, 0.472, 19.447], [5.284, 0.344, 21.584], [8.776, 1.606, 23.163], [9.117, 10.012, 15.411], [1.726, 7.808, 19.562], [3.73, 3.312, 18.087], [7.022, 2.757, 23.592], [4.421, 10.103, 15.352], [6.938, 8.304, 18.331], [10.523, 4.192, 22.06], [0.976, 0.725, 17.542], [5.284, 5.594, 21.578], [10.53, 0.316, 23.537], [1.773, 0.35, 21.579], [5.278, 6.854, 23.16], [1.634, 3.57, 17.949], [1.593, 10.305, 14.845], [10.532, 8.007, 23.59], [8.78, 8.322, 21.776], [5.281, 8.321, 21.771], [7.038, 1.699, 19.792], [9.048, 4.155, 18.236], [5.277, 1.606, 23.163], [10.382, 1.672, 19.596], [5.146, 5.868, 19.474], [3.519, 7.312, 15.595], [7.091, 3.196, 18.395], [6.753, 8.588, 16.165], [1.774, 1.607, 23.161], [10.493, 2.506, 15.671], [1.773, 3.074, 21.77], [1.776, 6.857, 23.156], [3.264, 9.61, 19.963], [3.575, 3.871, 16.169], [10.43, 2.634, 17.608], [7.033, 0.316, 23.534], [5.276, 3.068, 21.768], [3.526, 5.564, 23.522], [10.529, 9.444, 22.063], [8.772, 5.6, 21.579], [3.525, 4.187, 22.057], [8.774, 3.073, 21.772], [1.768, 5.597, 21.576], [6.968, 9.672, 19.977], [3.88, 4.254, 19.855], [6.994, 6.927, 19.785], [0.489, 9.699, 16.227], [2.132, 8.709, 17.694], [3.527, 8.004, 23.588], [8.385, 1.681, 17.617], [5.239, 0.63, 19.461], [10.634, 6.599, 19.324], [7.027, 5.564, 23.536], [8.294, 6.844, 17.584], [7.027, 8.006, 23.593], [4.042, 8.654, 16.858], [7.032, 9.44, 22.065], [8.784, 0.349, 21.581], [1.656, 0.521, 19.459], [8.754, 5.876, 19.296], [7.025, 4.191, 22.062], [5.566, 4.591, 17.884], [10.524, 2.758, 23.59], [3.527, 0.315, 23.53], [8.778, 6.854, 23.164], [3.526, 2.756, 23.588], [3.333, 6.782, 19.527], [10.785, 9.489, 19.925], [1.779, 8.324, 21.766], [10.523, 5.566, 23.532], [3.53, 9.44, 22.063], [10.726, 7.743, 15.833], [8.554, 9.598, 17.986], [8.627, 7.748, 15.66], [5.188, 7.272, 17.845], [5.238, 5.481, 15.59], [1.45, 4.701, 14.246], [2.289, 2.238, 14.853], [5.499, 9.903, 17.924], [1.654, 5.793, 16.37], [9.393, 4.159, 13.475], [6.542, 7.399, 12.231], [8.965, 1.672, 14.073], [5.502, 9.227, 13.082], [3.379, 1.564, 19.191], [5.456, 2.023, 17.859], [2.904, 8.774, 13.515], [7.176, 0.162, 16.426]]}, "run_times": ["melt and quench of 2 cells with the learned potential PET-MAD, 64 runs (161 atoms): 2,335 to 5,266 s each on 4 vCPUs (AMD EPYC, Intel Xeon).", "r²SCAN relaxation, 128 runs (161 atoms): 110 to 1,275 s each on 16 vCPUs (AMD EPYC, Intel Xeon).", "HSE06 single point, 4 runs (161 atoms): 382 to 676 s each on 16 vCPUs (AMD EPYC)."]}